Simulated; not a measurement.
{"material": "amorphous Hf₀.₈Si₀.₂O₁.₄₅N₀.₃₆ on SiGe", "family": "amorphous insulators on silicon, germanium and other cubic channels", "design": {"channel": "SiGe", "host": "Hf", "guest": "Si", "share": 0.2, "nitrogen": 0.2}, "what": "one cell of amorphous Hf₀.₈Si₀.₂O₁.₄₅N₀.₃₆", "formula": "Hf28N12O52Si7", "method": "Quenched from the melt with the learned potential PET-MAD, which also gave the vibrations, and relaxed with its cell in r²SCAN (our DFT code). The gap with vibrations is from one snapshot, so its difference from the gap at rest is noisy. A gap is at Γ. It passes over one filled level for every 20 anions, and up to as many empty ones that are spread over fewer than ten atoms. The optical permittivity is from r²SCAN in VASP.", "check_against_measurements": {"summary": "This method failed its check, against internal photoemission from one group on 12 channels and photoemission from seven groups on silicon. Between channels, a change in the insulator's conduction edge over the channel's valence edge was 0.68 eV off (root mean square), where 0.5 was allowed and predicting no change gives 0.70. A change of insulator was 0.69 eV off for electrons, against 0.64, and 0.87 for holes, against 0.92. Without silica, both were about twice as far off as predicting no change. Against internal photoemission, the conduction edges of insulators other than silica lay 0.5 eV too low on silicon, on average, and 0.5 eV too high on germanium. Barriers for holes were 0.7 eV too high on average, and Al₂O₃'s and HfO₂'s on silicon 0.9 to 2.3 eV too high. Nine of the alloy channels weren't compared, SiGe among them. The channel's gap, which the barrier for electrons subtracts, is unchecked, as are the density, the permittivity and the bonds.", "properties": {}}, "caveats": ["By our own rule, a cell is partly crystallised if its cations' strongest Bragg peak is over half a perfect crystal's. Glassy ones have 0.15 to 0.4 of it, and some lie between.", "The hybrid's gaps of these glasses can miss those of real films by about 2 eV either way. Silica's is 9.9 eV against a measured 8.9 (Afanas'ev and Stesmans, 2000)."], "quench_ps": 13.8, "partly_crystallised": false, "density_g_cm3": 7.794, "optical_permittivity_zz": 4.082, "gap_ev": {"r2scan": 3.851, "hse06": 4.814, "dielectric_dependent_pbe0": 5.526, "dielectric_dependent_pbe0_with_vibrations": 5.282}, "cations": {"Hf": {"anions_around": 6.071, "median_bond_angstrom": 2.111}, "Si": {"anions_around": 4.0, "median_bond_angstrom": 1.665}}, "largest_force_left_ev_angstrom": 0.044, "structure_from_learned_potential": {"lattice_angstrom": [[10.971, 0.0, 0.0], [0.0, 10.971, 0.0], [0.0, 0.0, 10.971]], "sites_fractional": [["O", 0.5964, 0.0428, 0.2932], ["Si", 0.865, 0.822, 0.0181], ["N", 0.9576, 0.2063, 0.7052], ["O", 0.1186, 0.6345, 0.2501], ["Hf", 0.5161, 0.6482, 0.3364], ["Si", 0.0644, 0.6283, 0.6323], ["N", 0.4381, 0.2141, 0.8944], ["Hf", 0.1252, 0.4634, 0.2926], ["O", 0.3657, 0.11, 0.6986], ["O", 0.9666, 0.4506, 0.3771], ["Hf", 0.6238, 0.1633, 0.4288], ["O", 0.3844, 0.3435, 0.5833], ["O", 0.0901, 0.4673, 0.9319], ["O", 0.3904, 0.7484, 0.7016], ["N", 0.8774, 0.3642, 0.8795], ["Hf", 0.4379, 0.0729, 0.196], ["Hf", 0.8435, 0.178, 0.8552], ["Hf", 0.3787, 0.9215, 0.6847], ["N", 0.5351, 0.5218, 0.1802], ["Hf", 0.2056, 0.3554, 0.0248], ["O", 0.1475, 0.8383, 0.3506], ["O", 0.5807, 0.3084, 0.0967], ["Si", 0.6456, 0.4482, 0.0984], ["Hf", 0.4295, 0.3745, 0.256], ["N", 0.9567, 0.8691, 0.8998], ["O", 0.3863, 0.9388, 0.0752], ["O", 0.5158, 0.9645, 0.8238], ["O", 0.2856, 0.4613, 0.1676], ["O", 0.0043, 0.009, 0.5087], ["Si", 0.5667, 0.211, 0.9827], ["O", 0.0707, 0.7027, 0.7659], ["O", 0.857, 0.7665, 0.3571], ["Hf", 0.0414, 0.3629, 0.7724], ["N", 0.1042, 0.8807, 0.1033], ["N", 0.7319, 0.8059, 0.65], ["N", 0.6662, 0.2307, 0.8647], ["O", 0.8627, 0.9064, 0.1497], ["O", 0.2506, 0.9109, 0.5426], ["O", 0.1683, 0.1564, 0.0232], ["Si", 0.2297, 0.7833, 0.4641], ["Hf", 0.925, 0.4963, 0.0214], ["Hf", 0.3696, 0.3812, 0.7797], ["Hf", 0.8691, 0.7557, 0.7724], ["O", 0.6145, 0.3325, 0.3595], ["O", 0.5442, 0.434, 0.728], ["N", 0.207, 0.2848, 0.8226], ["Si", 0.6884, 0.9425, 0.6078], ["O", 0.2858, 0.5252, 0.7234], ["Hf", 0.4024, 0.6022, 0.0479], ["Hf", 0.7201, 0.8916, 0.2891], ["O", 0.3052, 0.9898, 0.2888], ["O", 0.2507, 0.7116, 0.0181], ["O", 0.7447, 0.4929, 0.6167], ["O", 0.2594, 0.3571, 0.3728], ["O", 0.3632, 0.2304, 0.1564], ["O", 0.809, 0.2274, 0.4241], ["O", 0.3547, 0.45, 0.9517], ["Hf", 0.0353, 0.0558, 0.1039], ["Hf", 0.1362, 0.808, 0.9098], ["O", 0.6091, 0.2379, 0.5948], ["O", 0.6321, 0.7793, 0.4029], ["O", 0.4313, 0.2014, 0.3921], ["Hf", 0.1523, 0.0333, 0.4104], ["O", 0.3905, 0.7025, 0.2097], ["O", 0.0558, 0.1018, 0.2733], ["O", 0.8338, 0.5965, 0.8442], ["O", 0.0545, 0.3922, 0.1407], ["Hf", 0.8025, 0.4003, 0.3298], ["Si", 0.3197, 0.266, 0.4755], ["O", 0.494, 0.7191, 0.9538], ["O", 0.751, 0.0528, 0.6971], ["O", 0.5529, 0.6185, 0.5512], ["O", 0.7427, 0.001, 0.476], ["O", 0.6382, 0.4961, 0.9595], ["Hf", 0.5616, 0.8774, 0.9871], ["N", 0.1789, 0.6603, 0.5363], ["Hf", 0.8845, 0.1235, 0.5613], ["O", 0.5727, 0.0779, 0.0509], ["Hf", 0.3656, 0.6141, 0.5929], ["O", 0.9278, 0.6837, 0.5966], ["O", 0.4404, 0.4946, 0.409], ["O", 0.3688, 0.7383, 0.4341], ["O", 0.5446, 0.9866, 0.5928], ["O", 0.6992, 0.5418, 0.3879], ["Hf", 0.7216, 0.4503, 0.8049], ["Hf", 0.2782, 0.1234, 0.8679], ["Hf", 0.9928, 0.7607, 0.2292], ["Hf", 0.5828, 0.4337, 0.5401], ["O", 0.2411, 0.9363, 0.8261], ["Hf", 0.55, 0.1342, 0.7418], ["O", 0.0449, 0.4841, 0.6446], ["O", 0.2146, 0.1713, 0.5066], ["N", 0.9179, 0.6826, 0.0744], ["O", 0.8972, 0.1213, 0.0126], ["O", 0.7362, 0.826, 0.9415], ["Hf", 0.7562, 0.6737, 0.5125], ["O", 0.616, 0.8324, 0.1624], ["Hf", 0.2699, 0.8364, 0.177], ["N", 0.7908, 0.4332, 0.1495]]}, "structure_after_r2scan": {"lattice_angstrom": [[10.926, 0.037, 0.047], [0.037, 11.112, 0.086], [0.047, 0.086, 10.871]], "sites_fractional": [["O", 0.5953, 0.0431, 0.2931], ["Si", 0.8636, 0.8261, 0.0162], ["N", 0.9576, 0.2095, 0.7025], ["O", 0.1048, 0.6257, 0.2541], ["Hf", 0.517, 0.6487, 0.3341], ["Si", 0.064, 0.6299, 0.6366], ["N", 0.4397, 0.2132, 0.8933], ["Hf", 0.1215, 0.4564, 0.2952], ["O", 0.3654, 0.1077, 0.7009], ["O", 0.9638, 0.4426, 0.3824], ["Hf", 0.6281, 0.1633, 0.4257], ["O", 0.3861, 0.3315, 0.5846], ["O", 0.089, 0.4636, 0.935], ["O", 0.3914, 0.753, 0.7127], ["N", 0.8782, 0.3636, 0.8772], ["Hf", 0.4371, 0.0804, 0.196], ["Hf", 0.8446, 0.1805, 0.8556], ["Hf", 0.3784, 0.9241, 0.6853], ["N", 0.5343, 0.5245, 0.1776], ["Hf", 0.2081, 0.35, 0.0313], ["O", 0.1519, 0.8346, 0.3474], ["O", 0.5796, 0.3121, 0.097], ["Si", 0.6448, 0.451, 0.0945], ["Hf", 0.4296, 0.3784, 0.2545], ["N", 0.9532, 0.8743, 0.8947], ["O", 0.3878, 0.9479, 0.0713], ["O", 0.5187, 0.9651, 0.8234], ["O", 0.285, 0.4657, 0.1691], ["O", 0.0079, 0.0059, 0.5206], ["Si", 0.5678, 0.2149, 0.9825], ["O", 0.0678, 0.7018, 0.7707], ["O", 0.8571, 0.7669, 0.3567], ["Hf", 0.0436, 0.3613, 0.772], ["N", 0.1044, 0.8822, 0.1015], ["N", 0.7314, 0.8054, 0.648], ["N", 0.667, 0.2349, 0.8616], ["O", 0.8595, 0.9077, 0.1471], ["O", 0.2541, 0.9088, 0.5407], ["O", 0.17, 0.1514, 0.0291], ["Si", 0.2325, 0.7825, 0.464], ["Hf", 0.9226, 0.5036, 0.0109], ["Hf", 0.3691, 0.3794, 0.7808], ["Hf", 0.8657, 0.7547, 0.7746], ["O", 0.6166, 0.3339, 0.3588], ["O", 0.5434, 0.429, 0.7252], ["N", 0.2079, 0.2828, 0.8289], ["Si", 0.6893, 0.9427, 0.6072], ["O", 0.2869, 0.5216, 0.7203], ["Hf", 0.3962, 0.6027, 0.0475], ["Hf", 0.7177, 0.8922, 0.29], ["O", 0.3047, 0.9927, 0.2867], ["O", 0.249, 0.7154, 0.0175], ["O", 0.7443, 0.4913, 0.614], ["O", 0.2603, 0.3565, 0.3757], ["O", 0.3589, 0.2372, 0.1531], ["O", 0.8114, 0.2241, 0.4185], ["O", 0.3546, 0.4504, 0.9519], ["Hf", 0.0335, 0.0558, 0.1075], ["Hf", 0.1324, 0.8112, 0.9097], ["O", 0.6126, 0.2358, 0.5915], ["O", 0.6316, 0.7774, 0.4022], ["O", 0.4337, 0.2024, 0.3861], ["Hf", 0.1524, 0.0281, 0.4132], ["O", 0.3856, 0.7031, 0.2101], ["O", 0.0475, 0.0931, 0.2793], ["O", 0.8333, 0.5926, 0.8471], ["O", 0.0598, 0.3784, 0.147], ["Hf", 0.8015, 0.4005, 0.3266], ["Si", 0.3215, 0.2611, 0.4742], ["O", 0.4924, 0.7223, 0.9577], ["O", 0.7516, 0.051, 0.6964], ["O", 0.554, 0.6168, 0.5511], ["O", 0.7454, 0.9996, 0.4735], ["O", 0.6339, 0.4955, 0.9533], ["Hf", 0.5602, 0.8767, 0.9874], ["N", 0.1815, 0.665, 0.5432], ["Hf", 0.8858, 0.1226, 0.5616], ["O", 0.5751, 0.0837, 0.0526], ["Hf", 0.3705, 0.6239, 0.6019], ["O", 0.9268, 0.6826, 0.5989], ["O", 0.4432, 0.4942, 0.4083], ["O", 0.373, 0.7384, 0.4365], ["O", 0.5453, 0.9887, 0.591], ["O", 0.7007, 0.5432, 0.3841], ["Hf", 0.7212, 0.446, 0.8012], ["Hf", 0.2792, 0.1212, 0.872], ["Hf", 0.9938, 0.759, 0.2275], ["Hf", 0.5813, 0.4318, 0.5369], ["O", 0.2395, 0.938, 0.8267], ["Hf", 0.5506, 0.1346, 0.7414], ["O", 0.0467, 0.4869, 0.6473], ["O", 0.2173, 0.165, 0.5026], ["N", 0.9201, 0.6883, 0.0695], ["O", 0.8972, 0.126, 0.0153], ["O", 0.7347, 0.8234, 0.9396], ["Hf", 0.7568, 0.6727, 0.5107], ["O", 0.6121, 0.8339, 0.1646], ["Hf", 0.2737, 0.8428, 0.1731], ["N", 0.7919, 0.4381, 0.1441]]}, "run_times": ["r²SCAN and HSE06 on the channel's crystal in our DFT code (8 atoms): 40 s on 16 vCPUs (AMD EPYC).", "melt, quench and vibrations of the glass with PET-MAD, 6 runs (99 atoms): 924 to 2,653 s each on 4 vCPUs (AMD EPYC, Intel Xeon).", "r²SCAN relaxation of the glass in our DFT code, 6 runs (99 atoms): 152 to 981 s each on 16 vCPUs (AMD EPYC, Intel Xeon).", "levels of the glass in our DFT code, once with HSE06 and twice with dielectric-dependent PBE0, 6 runs (99 atoms): 371 to 793 s each on 16 vCPUs (AMD EPYC, Intel Xeon).", "melt and quench of the insulator on the channel with PET-MAD, 10 runs (229 atoms): 506 to 1,579 s each on 16 vCPUs (AMD EPYC, Intel Xeon).", "r²SCAN relaxation of the stack in our DFT code, 10 runs (229 atoms): 292 to 938 s each on 16 vCPUs (AMD EPYC, Intel Xeon)."]}